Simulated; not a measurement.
{"formula": "SrTe", "space_group": "Fm-3m", "property": "relaxed structure and ground state", "method": {"name": "PBEsol", "program": "VASP 6.6.1", "in_general": "The crystal is relaxed with density functional theory in VASP, a plane-wave PAW code, using PBEsol, a GGA functional, with spin. DFT starts from a learned potential's guess (PET-MAD or PET-OMat) where that lies near the starting structure, and from the starting structure too where the guess goes far. A few collinear magnetic orders are tried wherever a moment survives, and the relaxation keeps the starting symmetry unless such an order lowers it. All this is at 0 K, for perfectly ordered crystals, without zero-point energy, spin–orbit coupling, a Hubbard U or long-range dispersion forces. VASP gives the energies, forces and stresses, and our own optimiser moves the atoms and the cell, with the stress corrected for the finite cutoff.", "caveats": ["Spin–orbit coupling, which is left out, may narrow this gap. In our tests on 257 tellurides, pooled over methods from PBE and r²SCAN to hybrids and G₀W₀, it took 0.2 eV off the gap in the median, and up to 0.6."]}, "values": {"volume_Å3_per_atom": 36.12, "density_g_per_cm3": 4.95, "formation_energy_eV_per_atom": -1.738, "band_gap_eV": 1.56, "least_direct_gap_eV": 2.32, "magnetic_order": "none"}, "structure": {"cell": {"a": 6.611}, "sites": [["Sr", "4a", 0, 0, 0], ["Te", "4b", 0.5, 0.5, 0.5]], "relaxed_in": "PBEsol", "starting_structure": "a calculated one from the Materials Project", "before_relaxation": {"space_group": "Fm-3m", "cell": {"a": 6.712}, "sites": [["Sr", "4a", 0, 0, 0], ["Te", "4b", 0.5, 0.5, 0.5]]}}, "notes_on_the_results": {"notes": ["Relaxed SrTe: space group Fm-3m, 2 atoms in the primitive cell, 36.12 Å³ per atom, 4.95 g/cm³", "Neighbours: Sr has 6 Te at 3.31 Å [SrTe₆ octahedron]. Te has 6 Sr at 3.31 Å.", "Formation energy: −1.738 eV per atom, from fcc Sr (space group Fm-3m) and trigonal Te (space group P3_121).", "Magnetism: no moments survive from a start with parallel spins.", "Band gap (PBEsol): 1.56 eV, indirect, from Γ to X. The least direct gap is 2.32 eV, at X. Spin–orbit coupling, which is left out, may narrow this gap. In our tests on 257 tellurides, pooled over methods from PBE and r²SCAN to hybrids and G₀W₀, it took 0.2 eV off the gap in the median, and up to 0.6."]}, "run_times": {"this_calculation": ["VASP, PBEsol single point (2 atoms, 4×4×4 k-mesh, spin-polarised, light settings): 8 s on 16 vCPUs (Intel Xeon).", "The learned potential PET-OMat, finite-difference Hessian to precondition DFT's relaxation, 2 runs (2 atoms): 10 s each on 4 vCPUs (AMD EPYC).", "VASP, PBEsol relaxation, 2 runs (2 atoms, 3 steps): 13 s (4×4×4 k-mesh) and 31 s (7×7×7 k-mesh) on 16 vCPUs.", "VASP, PBEsol single point with band energies (2 atoms, 5×5×5 k-mesh, bands at 66 k-points): 15 s on 16 vCPUs (AMD EPYC).", "Together these used 19 vCPU-minutes."]}}